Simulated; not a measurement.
{"formula": "Ag3TaS4", "space_group": "P-43m", "property": "point defect", "of": {"defect": "interstitial H"}, "method": {"name": "DD-RSH-CAM supercell at one k-point, with the atoms held where r²SCAN+rVV10 left them after a search in PBEsol, and corrected for its size", "program": "VASP 6.6.1, with our DFT code for the band gap and the permittivities, and pydefect 0.10.1 for the correction", "known_error": "Hydrogen's levels were 0.13 eV from measured ones on average in eight semiconductors."}, "notes": ["Charges from +1 to −1 were calculated, in a supercell of 48 atoms whose images lie 10.4 Å apart. There, at one mean-value k-point, away from Γ, VASP relaxed ten defect structures with PBEsol, and then, with r²SCAN+rVV10, the best at each charge that the defect held. A relaxation stops, often at its first step in the second functional, once it is predicted to gain under 4 meV more in the first or 8 meV in the second, and that gain is counted. One that runs out of steps may have up to 50 meV left. The size correction (after Kumagai and Oba) uses a static permittivity of 4.9.", "Only its likeliest places were calculated, so a lower one may have been missed. Only the nearest neighbours are listed, so longer bonds may be left out.", "The remaining notes are on the crystal's structure and ground state.", "r²SCAN+rVV10 puts Cu's and Ag's filled d levels too high, so such a compound's gap is typically 0.6 to 1.1 eV too narrow, and can close."], "values": {"host_band_gap_eV": 3.72, "stable_charges": [1, -1], "transition_levels": [{"charges": "+1/-1", "above_valence_band_eV": 2.13, "below_conduction_band_eV": 1.59}]}, "structure": {"cell": {"a": 6.015}, "sites": [["Ag", "3c", 0, 0.5, 0.5], ["Ta", "1b", 0.5, 0.5, 0.5], ["S", "4e", 0.2762, 0.2762, 0.2762]], "relaxed_in": "r²SCAN+rVV10", "starting_structure": "a calculated one, made by putting other elements into a structure from the Materials Project or the Crystallography Open Database and relaxing it with the learned potential PET-OMat"}, "ground_state": {"method": "r²SCAN+rVV10", "program": "our DFT code", "energy_above_hull_meV_per_atom": 34, "magnetic_order": "none"}, "notes_on_the_results": {"notes": ["VASP then ran DD-RSH-CAM on three of the defect's structures and on the perfect cell, with the atoms held. Those are the states that were stable in r²SCAN or might become so, and the hybrid hasn't tested any other charge. The valence-band top is the perfect cell's highest level, moved by r²SCAN's step from its k-point to the true top, and the gap of 3.7 eV is DD-RSH-CAM's by our DFT code. These values leave out spin–orbit coupling, which narrows the ground state's gap by 0.05 eV. DD-RSH-CAM's share of exact exchange falls from 100% at short range to 22% at long range, which is the inverse of the crystal's electronic permittivity, and is half way between at 0.4 Å. Where a band edge is made of d levels whose shell isn't full, DD-RSH-CAM's gap can be far too wide: by 1 to 3 eV in the monoxides from MnO to NiO (Liu et al., 2020, J. Phys.: Condens. Matter 32, 015502). In our tests it is 0.7 eV too wide in TiO₂, whose shell is empty, and in LiCoO₂, whose cobalt has no moment, it is 6.5 eV where HSE06 gives 4.2.", "As the Fermi level rises through the gap, the defect's charge goes from +1 to −1. (+1/−1) lies 2.13 eV above the valence-band top and 1.59 eV below the conduction-band bottom. It takes more than one electron at once (negative U), and there the charge 0 lies 0.28 eV higher.", "Counting from the valence-band top, the study from r²SCAN+rVV10's energies, in HSE06's gap of 2.8 eV, has (+1/−1) at 1.45 eV. That puts (+1/−1) 1.33 eV below HSE06's conduction-band bottom.", "At a charge of +1, it has 1 S at 1.36 Å. At a charge of −1, it has 1 Ta at 1.80 Å."]}, "run_times": {"this_property": ["Our DFT code, r²SCAN DFPT permittivity and Born charges with their ground state (8 atoms, 5×5×5 k-mesh, further k-points of its own for the field's response): 20 s on 4 vCPUs (AMD EPYC).", "Our DFT code, RPA@r²SCAN dielectric matrix at one q-point with its ground state (8 atoms, 4 k-points, 908 empty bands, 150 eV screening cutoff): 16 s on 16 vCPUs (Intel Xeon).", "Our DFT code, DD-RSH-CAM single point (8 atoms, 54 k-points): 54 s on 16 vCPUs (Intel Xeon).", "Our DFT code, DD-RSH-CAM's screened stand-in single point with band energies (8 atoms, 54 k-points, bands at 2 k-points): 86 s on 16 vCPUs (Intel Xeon).", "Our DFT code, r²SCAN single point, 2 runs (8 atoms): 7 s (54 k-points) and 8 s (256 k-points) on 4 vCPUs (AMD EPYC).", "Our DFT code, r²SCAN single point with band energies, 3 runs (8 atoms, 54 k-points): from 7 s (bands at 6 k-points) to 11 s (bands at 4 k-points) on 4 vCPUs, summing to 26 s.", "Our DFT code, HSE06 single point with band energies (8 atoms, 54 k-points, bands at 2 k-points): 42 s on 16 vCPUs (AMD EPYC).", "Our DFT code, r²SCAN single point with band energies (8 atoms, 5×5×5 k-mesh, bands at 4 k-points): 6 s on 4 vCPUs (AMD EPYC).", "Our DFT code, r²SCAN DFPT Γ-point phonons, permittivity and Born charges with their ground state (8 atoms, 5×5×5 k-mesh, further k-points of its own for the field's response): 24 s on 16 vCPUs (AMD EPYC).", "pydefect, finite-size charge corrections, 12 runs: 2 to 4 s each on 4 vCPUs, summing to 33 s.", "Its runs, timed or not, include those on the perfect crystal, and the semilocal search for the defect's structures."]}}